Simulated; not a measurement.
{"material": "amorphous Ti₇₀Zr₂₂Cu₈", "nominal_atomic_percent": {"Cu": 8.0, "Ti": 70.0, "Zr": 22.0}, "how_its_cells_were_made": "The learned potential PET-MAD-S 1.6 cooled 6 melts of about 100 atoms (starting temperature 1500 to 1700 K) at 12 to 120 K/ps, with its pressure corrected to DFT's, to 45% of their starting temperature, and then to 300 K in a few ps. VASP, in r²SCAN at one k-point, without spin, then relaxed each glass's atoms and volume at 0 K. So fast a quench leaves more disorder than a real glass has, and the composition may really crystallise or unmix.", "cell": "Number 6 of 6. One cell's values scatter about the glass's.", "atoms_in_the_cell": {"Cu": 8, "Ti": 70, "Zr": 22}, "structure": {"method": "A learned potential's quench, relaxed in r²SCAN by VASP.", "cubic_cell_side_angstrom": 12.211, "positions_angstrom": {"Cu": [[11.51, 4.1, 10.58], [5.14, 9.25, 9.43], [3.89, 4.78, 9.65], [6.87, 5.21, 3.82], [1.08, 5.35, 11.83], [2.01, 9.1, 0.43], [11.38, 2.06, 5.26], [7.29, 6.85, 7.05]], "Ti": [[11.37, 5.63, 3.38], [12.01, 0.14, 1.18], [9.02, 1.98, 6.22], [3.77, 5.9, 4.23], [9.36, 1.57, 3.35], [6.12, 3.18, 11.71], [5.63, 5.94, 11.76], [8.34, 5.21, 11.51], [9.32, 3.18, 9.49], [8.77, 6.65, 4.76], [0.23, 0.1, 4.13], [10.62, 8.25, 3.1], [5.61, 10.19, 4.54], [3.26, 4.09, 11.93], [2.03, 1.32, 5.89], [0.84, 2.56, 0.33], [2.75, 11.24, 4.17], [6.04, 9.03, 6.99], [7.07, 2.07, 8.15], [6.83, 1.62, 1.69], [5.48, 0.37, 11.74], [6.06, 7.48, 4.72], [3.73, 3.15, 4.47], [2.03, 1.78, 2.79], [1.53, 2.88, 9.68], [11.96, 0.97, 7.58], [8.28, 9.34, 5.42], [5.77, 11.05, 1.69], [9.64, 8.07, 7.45], [11.72, 2.6, 2.67], [5.82, 11.73, 9.09], [10.19, 5.97, 9.15], [1.44, 7.13, 3.65], [9.94, 8.61, 10.15], [7.21, 11.85, 6.34], [1.69, 6.12, 6.23], [10.06, 11.61, 11.05], [7.73, 1.09, 10.69], [11.07, 6.13, 6.1], [3.66, 10.77, 10.92], [5.03, 4.3, 2.17], [11.13, 4.46, 0.84], [9.34, 0.62, 8.48], [10.29, 11.12, 3.0], [11.69, 1.39, 10.34], [0.47, 7.17, 1.35], [6.08, 7.1, 1.98], [1.22, 11.05, 6.56], [9.65, 4.04, 4.62], [10.49, 6.71, 12.02], [7.48, 12.01, 3.64], [8.75, 4.67, 7.14], [3.41, 6.48, 1.34], [0.72, 9.91, 2.74], [2.71, 11.6, 1.33], [6.97, 2.61, 4.37], [0.99, 3.82, 4.79], [7.31, 10.54, 11.14], [1.89, 4.54, 2.3], [8.9, 6.54, 2.07], [1.36, 5.63, 9.17], [4.17, 1.94, 1.24], [0.32, 7.72, 10.73], [8.04, 8.15, 0.1], [8.44, 11.69, 1.05], [2.62, 1.09, 11.35], [0.06, 7.66, 8.0], [2.29, 0.28, 8.69], [4.85, 0.63, 3.57], [5.32, 8.81, 12.1]], "Zr": [[3.79, 9.01, 2.52], [0.92, 10.93, 10.96], [8.37, 3.94, 1.95], [4.26, 6.83, 7.91], [6.59, 4.68, 9.22], [8.15, 10.21, 8.45], [7.28, 7.54, 9.69], [11.88, 8.89, 5.49], [3.17, 7.39, 10.83], [5.05, 1.51, 6.32], [4.5, 2.11, 9.39], [2.82, 3.77, 7.24], [4.09, 11.04, 6.93], [3.13, 8.57, 5.5], [11.36, 10.48, 8.53], [11.65, 3.79, 7.58], [2.44, 9.19, 8.59], [7.77, 9.22, 2.68], [5.75, 4.62, 6.23], [10.15, 11.48, 5.92], [9.84, 2.01, 0.28], [10.86, 9.5, 0.57]]}}, "density": {"method": "The volume that VASP's r²SCAN gave after the learned potential's quench.", "known_error": "Against 31 measured amorphous metals it was 3% high on average, and its root-mean-square error in a change was 9%.", "g_per_cm3": 5.35}, "resistivity": {"method": "Calculated by the Kubo–Greenwood formula, in r²SCAN without spin, by our plane-wave PAW DFT code, at 500 eV on a shifted 3×3×3 mesh. The formula's delta function is broadened to a half-width of 0.1 eV at 1/e of its height. The conductivity is averaged over the axes. The structure is VASP's relaxed one, with no thermal motion, so the temperature enters only by the Fermi function. Spin–orbit coupling, localisation beyond the cell, and a real sample's impurities, voids and surfaces are left out.", "known_error": "It narrowly missed our bar on 93 measured amorphous metals with under 40% of Mn, Fe and Co. It was about 10% low on average, and the root-mean-square error of the logarithm was 26% (32% among films), against 53% for one constant. By a split made afterwards, the 71 that are based on transition metals give 21% against 28%, with 83% of clearly different pairs in the right order, where our bar is 85%. All ten that measure over 300 µΩ cm came out at 0.4 to 0.7 of that. Only one of the 93 held nitrogen, and none was a boride or phosphide of an early transition metal.", "cautions": ["Some of these results are doubtful; see the notes after them."], "at_300_k_microohm_cm": 189.0, "at_other_broadenings_microohm_cm": {"0.05 eV": 195.0, "0.2 eV": 180.0, "0.4 eV": 167.0}, "notes_on_the_results": {"cautions": ["In this cell, the program found no broadening at which the conductivity is level at 300 K.", "Among the checked alloys that were calculated at 100 to 200 µΩ cm, one constant did as well as this method (22%), so a small difference from another such alloy may not be real."]}}, "density_of_states": {"method": "Our sums over the same levels, in r²SCAN without spin, by our plane-wave PAW DFT code, each broadened by exp(−x²/s²) with s = 0.15 eV, and counting both spins.", "known_error": "It wasn't checked against measurements. A measured Sommerfeld coefficient is larger than the bare one, by the electrons' coupling to vibrations and spins.", "at_the_fermi_level_per_ev_and_atom": 1.2}, "run_times": ["r²SCAN ground state and Kubo–Greenwood sums in our DFT code (100 atoms): 369 s on 16 vCPUs (AMD EPYC)."]}